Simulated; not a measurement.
{"formula": "Sr2GaAlSe5", "space_group": "Cmc2_1", "property": "point defect", "of": {"defect": "interstitial H"}, "method": {"name": "r²SCAN+rVV10 supercell at one k-point, searched from several starting structures in PBEsol, corrected for its size, and set against HSE06's band edges", "program": "VASP 6.6.1, with our DFT code for the band edges and the permittivity, and pydefect 0.10.1 for the correction", "known_error": "Hydrogen's levels were 0.07 eV from measured ones on average in eight semiconductors; formation energies were 0.5 eV off for Schottky and Frenkel pairs, nearly all in halides, and a like calculation of neutral oxygen vacancies was 0.8 eV off."}, "notes": ["Charges from +1 to −1 were calculated, in a supercell of 54 atoms whose images lie 11.0 Å apart. There, at one mean-value k-point, away from Γ, VASP relaxed eleven defect structures with PBEsol, and then, with r²SCAN+rVV10, the best at each charge that the defect held. A relaxation stops, often at its first step in the second functional, once it is predicted to gain under 4 meV more in the first or 8 meV in the second, and that gain is counted. One that runs out of steps may have up to 50 meV left. The size correction (after Kumagai and Oba) uses a static permittivity of 12.5 to 16.3 by axis.", "H₂ is taken as no richer than at 1000 K and 1 bar, and all else is at 0 K.", "Only its likeliest places were calculated, so a lower one may have been missed. Only the nearest neighbours are listed, so longer bonds may be left out.", "The remaining notes are on the crystal's structure and ground state.", "The gap in r²SCAN+rVV10 is typically 20 to 30% too narrow, by our tests."], "caution": "Some of these results are doubtful; see the notes after them.", "values": {"host_band_gap_eV": 2.27, "stable_charges": [1, -1], "further_charges_may_be_stable": true, "transition_levels": [{"charges": "+1/-1", "above_valence_band_eV": 1.44, "below_conduction_band_eV": 0.83}], "formation_energy_with_fermi_level_at_valence_band_top_eV": {"+1": 0.46, "-1": 3.33}, "formation_energy_with_fermi_level_in_mid_gap_eV": 1.59, "growth_for_these_energies": {"favours_the_defect": "most", "chemical_potentials_from_elements_at_0_K_eV": {"H": -0.71}, "in_equilibrium_with": ["H₂ gas at 1000 K and 1 bar"]}}, "structure": {"cell": {"a": 3.889, "b": 18.713, "c": 12.404}, "sites": [["Sr", "4a", 0, 0.1156, 0], ["Sr", "4a", 0, 0.1231, 0.3794], ["Ga", "4a", 0, 0.4371, 0.2329], ["Al", "4a", 0, 0.2265, 0.6575], ["Se", "4a", 0, 0.0429, 0.6222], ["Se", "4a", 0, 0.2835, 0.0216], ["Se", "4a", 0, 0.3114, 0.2926], ["Se", "4a", 0, 0.3525, 0.687], ["Se", "4a", 0, 0.4956, 0.4007]], "relaxed_in": "r²SCAN+rVV10", "starting_structure": "a calculated one from the Alexandria database"}, "ground_state": {"method": "r²SCAN+rVV10", "program": "our DFT code", "energy_above_hull_meV_per_atom": 67, "magnetic_order": "none"}, "notes_on_the_results": {"notes": ["Aligned by the mean electrostatic potential, HSE06's valence-band top lies 0.32 eV below r²SCAN+rVV10's, and its conduction-band bottom 0.17 eV above r²SCAN+rVV10's, whose gap is 1.77 eV with the supercell's settings. Unless it is said below, a deep level stays put while those edges move, so its depth changes by that edge's shift.", "The level (+1/−1) takes more than one electron at once, but there the charge 0 lies 0.05 eV higher with its electron self-trapped (and its self-interaction taken out), so near that a negative U isn't shown.", "At a charge of +1, it has 1 Se at 1.48 Å. At a charge of −1, it has 1 Al at 1.56 Å.", "The following capture's numbers are only for information, and aren't settled, since one of its two states is never stable. At a charge of 0 the defect can capture a hole from the valence-band top, which frees 1.49 eV. The atoms then move, by 4.5 amu^½ Å in mass-weighted distance, and give 1.14 eV to phonons, so the emission peaks at 0.35 eV. Of that relaxation, 0.14 eV is the correction for the cell's size, mostly for the ions' polarisation beyond it. The motion and its forces are only those within the cell. By the forces that set off that motion, the phonons' mean energy is 113 meV, and so the Huang–Rhys factor is 10. That makes the band 0.84 eV wide at half its height in the cold, and 0.85 eV at 300 K. The two states' parabolas cross 0.03 eV up, which is the classical barrier to capture without light. Any error in HSE06's gap passes into these energies. This capture is at the level (+1/0), 1.49 eV above the valence-band top and 0.78 eV below the conduction-band bottom. That isn't among the levels above, since the state at a charge of 0 misses being stable by 0.05 eV where it comes nearest. In that state the electron traps itself. 36% of its orbital is on one Se, with 12% on one H, 17% in all on two more Se and 10% on one Al, up to 4.4 Å away. The first Se's bond to H, of 1.48 Å, lengthens by 0.35 Å, its bond to Al, of 2.62 Å, shortens by 0.11 Å, and its 3 bonds to Sr, of 3.06 to 3.24 Å, shorten by between 0.02 and 0.09 Å. The Se moves 0.25 Å relative to those neighbours.", "With the Fermi level at the valence-band top, the formation energy is 1.94 eV at a charge of 0. By these runs that charge is never stable."]}, "run_times": {"this_property": ["Our DFT code, r²SCAN single point, 2 runs (18 atoms): 13 s (20 k-points) and 39 s (80 k-points) on 4 vCPUs (AMD EPYC).", "Our DFT code, r²SCAN single point with band energies (18 atoms, 20 k-points, bands at 48 k-points): 17 s on 16 vCPUs (AMD EPYC).", "Our DFT code, r²SCAN single point with band energies, 2 runs (18 atoms): 20 s (20 k-points, bands at 8 k-points) and 31 s (81 k-points, bands at 4 k-points) on 4 vCPUs (AMD EPYC).", "Our DFT code, HSE06 single point with band energies (18 atoms, 20 k-points, bands at 1 k-point): 3.3 min on 16 vCPUs (AMD EPYC).", "Our DFT code, r²SCAN DFPT Γ-point phonons, permittivity and Born charges with their ground state (18 atoms, 40 k-points, further k-points of its own for the field's response): 2.8 min on 16 vCPUs (AMD EPYC).", "pydefect, finite-size charge corrections, 17 runs: 2 to 4 s each on 4 vCPUs, summing to 47 s.", "Its runs, timed or not, include those on the perfect crystal, and any on an element, but not those behind its hull of competing phases."]}}